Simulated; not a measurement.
{"formula": "Ta3V8Au", "space_group": "P3m1", "property": "plasma frequency and Fermi velocity", "method": {"name": "r²SCAN", "program": "The DFT code and BoltzTraP2 26.3.1", "known_error": "In our tests on 28 metals, its plasma frequencies missed the measured ones by 13% in the median and were mostly too high, most of all in the magnets Fe and FeSn, at 1.7 and 2.6 times the measured."}, "notes": ["BoltzTraP2 interpolated the bands from 507 irreducible k-points. The sums over the Fermi surface are at 300 K, without spin–orbit coupling. The plasma frequency is Drude's, unscreened. All electrons are taken to have one mean free path λ, which isn't calculated. Correlations that make electrons heavier are left out.", "These are the figures of the magnetic order that is given, and can change much with that order.", "The remaining notes are on the crystal's structure and ground state.", "r²SCAN can give a metal moments that are too large, or that the real one lacks, and can choose the wrong order."], "caution": "The crystal's structure or ground state is in some doubt; see the notes after the results.", "structure": {"cell": {"a": 5.025, "c": 8.132}, "sites": [["Ta", "1a", 0, 0, 0], ["Ta", "1a", 0, 0, 0.3728], ["Ta", "1b", "1/3", "2/3", 0.495], ["V", "1c", "2/3", "1/3", 0.4385], ["V", "1c", "2/3", "1/3", 0.9372], ["V", "3d", 0.4999, 0.5001, 0.1838], ["V", "3d", 0.8373, 0.1627, 0.6842], ["Au", "1b", "1/3", "2/3", 0.874]], "relaxed_in": "r²SCAN", "starting_structure": "a calculated one from the Alexandria database"}, "values": {"plasma_frequency_eV": 2.4, "rms_fermi_velocity_1e5_m_per_s": 1.93, "resistivity_times_mean_free_path_1e-16_ohm_m2": 18.2, "lowest_plasma_frequency_eV": 1.08, "highest_plasma_frequency_eV": 2.83, "resistivity_times_mean_free_path_along_best_axis_1e-16_ohm_m2": 13.4, "resistivity_times_mean_free_path_along_worst_axis_1e-16_ohm_m2": 67.2}, "ground_state": {"method": "r²SCAN", "program": "dft", "energy_above_hull_meV_per_atom": 82, "magnetic_order": "antiferromagnetic", "kind_of_order_is_decided_in_this_method": false}, "notes_on_the_results": {"notes": ["The plasma frequency is 2.83 eV in the ab plane and 1.08 along c, with a root mean square of 2.40. On their own k-mesh, these sums have 0.88 states per eV and atom at the Fermi level.", "The resistivity times λ is 13.4 × 10⁻¹⁶ Ω m² in the ab plane and 67.2 along c, with a harmonic mean of 18.2.", "The remaining notes are on the crystal's structure and ground state.", "The magnetic order is undecided, since the lowest states are too close to rank with confidence."]}, "run_times": {"this_property": ["r²SCAN single point with band energies, 8 runs (24 atoms, 300 k-points, spin-polarised): from 46 s (bands at 27 k-points) to 4.6 min (bands at 320 k-points) on 16 vCPUs (AMD EPYC), summing to 21 min.", "BoltzTraP2, band interpolation and Boltzmann transport, 4 runs (24 atoms, 30 bands): from 5 s (27 irreducible k-points) to 10 s (507 irreducible k-points) on 4 vCPUs (AMD EPYC), summing to 29 s.", "Together these used 5.6 vCPU-hours."]}}